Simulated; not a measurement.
{"material": "amorphous Si₅₁Al₄₉ oxynitride with 31% N", "nominal_atomic_percent": {"Al": 19.45, "N": 18.7, "O": 41.61, "Si": 20.24}, "how_its_cells_were_made": "The learned potential PET-MAD-S 1.6 cooled 6 melts of about 100 atoms (starting temperature 3700 to 4300 K) at 82 to 94 K/ps, with its pressure corrected to DFT's, to 45% of their starting temperature, and then to 300 K in a few ps. VASP, in r²SCAN+rVV10 without spin, then relaxed each glass's atoms and volume at 0 K. Springs kept the hot anions from pairing. So fast a quench leaves more disorder than a real glass has, and the composition may really crystallise or unmix.", "cell": "Number 3 of 6. One cell's values scatter about the glass's.", "atoms_in_the_cell": {"Al": 19, "N": 19, "O": 42, "Si": 21}, "structure": {"method": "A learned potential's quench, last relaxed in r²SCAN+rVV10 by our DFT code.", "cubic_cell_side_angstrom": 10.406, "positions_angstrom": {"Al": [[7.25, 1.06, 4.38], [3.61, 2.43, 1.51], [9.97, 10.29, 5.36], [3.34, 6.59, 5.06], [1.6, 2.63, 9.48], [8.51, 5.19, 0.4], [8.81, 2.14, 9.45], [4.74, 0.63, 5.04], [0.85, 7.59, 6.1], [10.22, 4.45, 8.66], [8.01, 4.2, 3.81], [1.07, 6.09, 3.04], [5.64, 3.49, 5.75], [4.68, 0.08, 9.86], [7.41, 7.21, 7.77], [4.69, 10.08, 2.44], [6.76, 4.05, 8.81], [2.59, 9.78, 5.7], [1.94, 0.22, 3.12]], "N": [[0.89, 8.59, 9.75], [3.64, 4.1, 0.53], [8.05, 6.81, 6.09], [8.07, 1.71, 0.76], [3.16, 1.31, 5.99], [2.39, 2.14, 3.2], [8.69, 8.27, 8.49], [2.31, 0.9, 8.89], [6.17, 1.64, 5.85], [2.55, 6.84, 0.87], [9.69, 4.55, 6.84], [0.08, 7.34, 1.98], [6.45, 4.83, 0.07], [7.1, 4.4, 5.32], [1.39, 4.53, 9.54], [3.76, 5.97, 8.9], [3.71, 8.97, 9.18], [4.9, 1.22, 8.37], [5.19, 6.0, 1.87]], "O": [[5.31, 4.07, 7.5], [9.64, 6.15, 9.72], [2.37, 8.03, 5.32], [5.62, 7.66, 7.48], [5.88, 7.47, 9.86], [7.84, 6.8, 1.11], [10.15, 2.21, 2.45], [8.66, 3.94, 9.6], [1.77, 2.29, 0.84], [2.89, 6.41, 3.34], [3.26, 5.44, 6.35], [0.53, 6.92, 7.63], [10.39, 2.51, 8.8], [4.52, 9.54, 6.03], [9.85, 8.49, 5.35], [6.31, 10.1, 0.14], [0.89, 6.06, 4.95], [4.15, 3.43, 4.84], [1.73, 9.47, 1.83], [4.5, 8.42, 2.09], [8.81, 0.27, 9.47], [1.15, 0.01, 4.68], [8.45, 4.23, 1.95], [7.73, 2.48, 3.42], [9.57, 0.21, 7.01], [7.42, 5.43, 7.95], [3.52, 10.24, 3.82], [7.06, 10.21, 7.69], [1.68, 9.32, 7.21], [4.99, 7.13, 4.96], [5.26, 3.04, 2.1], [8.71, 0.22, 4.3], [7.31, 2.38, 8.31], [6.95, 8.93, 5.38], [1.14, 4.51, 2.35], [8.56, 9.33, 1.37], [1.43, 3.46, 5.37], [5.86, 0.38, 3.56], [8.2, 7.64, 3.44], [4.12, 0.73, 1.1], [3.0, 3.24, 7.94], [9.64, 4.48, 4.2]], "Si": [[4.52, 7.53, 8.88], [8.14, 5.18, 6.41], [1.17, 2.93, 2.23], [3.76, 4.73, 7.69], [10.18, 7.51, 8.92], [2.67, 5.35, 10.22], [1.32, 8.13, 0.97], [6.34, 1.25, 7.52], [0.23, 4.57, 5.45], [2.74, 2.63, 4.88], [5.53, 8.28, 5.89], [3.37, 1.6, 7.73], [8.61, 2.55, 2.05], [3.81, 6.98, 2.06], [2.09, 9.57, 8.79], [7.83, 0.07, 0.45], [8.62, 9.88, 8.05], [6.26, 6.46, 0.65], [5.15, 4.37, 1.2], [8.28, 8.0, 5.01], [8.87, 7.87, 2.0]]}}, "density": {"method": "The volume that VASP's r²SCAN+rVV10 gave after the learned potential's quench.", "known_error": "It was 4% from the measured density (root mean square) in 45 oxide glasses and dense films.", "g_per_cm3": 3.01}, "thermal_conductivity": {"method": "Calculated by the harmonic theory of Allen and Feldman, in r²SCAN+rVV10 without spin, by our plane-wave PAW DFT code. That relaxed the cell's atoms again at its volume, to 0.003 eV/Å, and found its force constants by perturbation theory, at 500 eV and Γ. They were interpolated to 4×4×4 wavevectors, with the long-ranged forces of the Born charges. A mode's diffusivity sums its couplings to the others by the heat flux, and we gave that sum's delta function a Gaussian's standard deviation of 1.6 meV, which is four spacings of the lower half of the modes. The modes have Bose–Einstein statistics, and the structure is frozen at every temperature. Anharmonicity, the long free paths of sound waves, any electrons' heat and a film's interfaces are left out.", "known_error": "It usually reads low, and it failed its check on films. For about 55 bulk oxide glasses at room temperature, it gave a median 0.8 of the measured value, and 0.65 to 1.1 for eight in ten. About a quarter of those were measured as diffusivities, which we multiplied by our own heat capacities. For 19 oxide and nitride films the median was 0.8 too, but that range was 0.5 to 1.6, and it predicted the changes between one laboratory's films no better than assuming none. In–Zn and In–Ga–Zn oxides read 0.45 to 0.75, and no oxide of Hf or Zr could be checked. Other temperatures are nearly unchecked, and the cold values can be much lower still, as Si₃N₄'s was at 100 K.", "at_300_k_w_per_m_k": 1.32, "along_x_y_and_z_at_300_k_w_per_m_k": [1.34, 1.31, 1.32], "by_temperature_w_per_m_k": {"100 K": 0.509, "150 K": 0.805, "200 K": 1.03, "250 K": 1.2, "300 K": 1.32, "400 K": 1.49, "500 K": 1.59, "600 K": 1.65}}, "dielectric_response": {"method": "Perturbation theory in r²SCAN+rVV10 by our DFT code, on a shifted 2×2×2 mesh, with the ions' part from the harmonic modes at Γ. One soft mode can dominate that part in a cell.", "known_error": "These weren't themselves checked against measurements. In 356 oxide cells both constants were a median 2% above those of a method in VASP, whose static constant erred by about 25% against measured oxides. That one was 1.6 to 1.8 times too high for five of nine films with much La or Zr, and only 0.4 to 0.6 of the four highest measured constants, those of Nb₂O₅, SrTa₂O₆, LaLuO₃ and a bismuth borate.", "electronic_dielectric_constant": 3.11, "static_dielectric_constant": 7.85, "mean_born_charges_e": {"Al": 2.85, "N": -2.19, "O": -1.9, "Si": 3.2}}, "run_times": ["r²SCAN+rVV10 relaxation, perturbation theory with a field and Allen–Feldman sums in our DFT code (101 atoms): 426 s on 16 vCPUs (AMD EPYC)."]}